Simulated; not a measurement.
{"film": "amorphous silicon oxycarbide with 9% C and no H", "gas": "H₂S", "bond": "Si–C", "reaction": "Si–C + H₂S → Si–SH + H–C", "method": "Plane-wave PAW DFT in VASP 6.6.1, at Γ, in fixed periodic cells with one molecule and no spin. The learned potential PET-MAD, with D3(BJ), proposed paths from each bond's roomiest sides, chose the bonds that DFT repeats, and chose the optimiser's steps. r²SCAN+rVV10 converged every minimum and saddle on its own forces at 400 eV, and relaxed down both sides of each saddle. Vibrations, and the energies that an outcome or a doubt quotes, are also at those settings. The other energies are single points at those structures, at 600 eV and with harder PAW datasets for most non-metals, in r²SCAN+rVV10, r²SCAN, rev-vdW-DF2 and PBE0-D3(BJ), of which the last three may prefer other structures. The top and the products were also tried as a triplet and with opposed spins, in r²SCAN+rVV10.", "cells": "The film is modelled by 5 periodic cells, with no surface, which were chosen from 12 for a low energy and a wide gap. Each was built from chosen groups, with no dangling bond, by Wooten, Winer and Weaire's bond switching on our own rough springs, at a chosen 2.3 g/cm³, so its chemistry is assumed, and a deposited film has more defects. The learned potential PET-MAD-S 1.6 then relaxed each, with or without a brief anneal, and kept whichever of 50 or more local disturbances lowered it, and r²SCAN+rVV10 relaxed it to zero stress. This record uses 3 of them, with their atoms relaxed again in VASP.", "atoms_in_a_cell": {"Si": 42, "C": 10, "O": 64}, "check_against_measurements": "These reactions missed our check against the literature, which is thin, and covers only H₂O and H₂ at Si–O, Ge–O, Si–Si and Si–N. With zero-point energies, r²SCAN+rVV10's lowest energies of reaction were 0.5 to 1.6 eV under four measured enthalpies, in silica, a sodium silicate and amorphous silicon, with one sign right. That mean error of 1.1 eV, or 530% of their size, misses both our first mark of 35% and the looser 0.3 eV that replaced it. Looking afterwards, we found each measured value between our lowest and typical ones, so these quickly made cells' most strained bonds are probably weaker than those that such measurements see. Only two of three measured orders were right, as H₂ came out harder to free from silicon than from its nitride. Two barriers met their mark of 25% on average, which says little: H₂'s release from silicon was 36% too high, and SiO₂'s typical barrier for H₂O matched a value that a model only extrapolates from the growth of cracks.", "known_errors": "In 14 such reactions of small molecules, all four functionals put the top too low against CCSD(T), by 0.16 to 0.23 eV on average (12 to 18%). So their agreement doesn't bound the error, and a rate may be 10³ to 10⁴ times too high at 25 °C, though tunnelling would raise the true one. Their energies of reaction were 0.03 to 0.05 eV off (4 to 8%). At 26 bonds in films, none of them a sulphide or selenide, our second DFT code agreed in r²SCAN+rVV10 to about 0.01 eV (1 to 2%). So did a 2×2×2 mesh, but for In₂O₃ and silicon's Si–Si, where it was 0.05 to 0.08 eV higher (3 to 13%). The search can miss the molecule's lowest pose near a bond, which leaves a barrier too low. The rest is by the learned potential. In a cell twice as wide, tops moved by 0.05 eV on average (3%) and products by 0.08 eV (13%), mostly down. The choice of random bonds leaves a typical value unsure by about 0.2 eV (11% of a top, and 27% of an energy of reaction), and a lowest value depends on these cells' few most strained bonds. In eight cases of silicon's compounds with no metal, a search with twice the effort moved no lowest or median top or energy of reaction by over 0.07 eV (7% of their mean size).", "definitions": "The molecule H–Y splits across one of the film's bonds M–X, to give M–Y and X–H. Here M is Si, X is C, and Y is the molecule's S. Energies over the free gas include the strain of making room in a cell of fixed volume, which a surface would spare, and which can outweigh the bonds' own energies in a dense film or for a large molecule. The molecule reacts alone, inside the film. A second molecule, a surface, a charge or a radical can lower the barrier greatly. Other reactions, as where H goes to an atom that isn't bonded to M, weren't searched, and may be easier or end lower. These products too may lie lower once they have moved further apart. The top is the path's highest saddle, and the barrier counts from the lowest minimum found before it, which is usually the intact molecule near the bond or bound to M. Its way through the film to that minimum isn't included, and may be the slower step. The potential also proposed other forms of the molecule and of the products near the path's two ends, and the ways between those and the path weren't followed. The energy of reaction is that of the products' lowest form found. Where the film relaxed lower once the gas was taken away, energies count from that. Rates are for one bond, by harmonic transition-state theory, with no tunnelling or back reaction. Only the molecule, M, X and X's own H vibrate, none more softly than 60 cm⁻¹. A prefactor goes with the barrier as given, and so holds the zero-point term. The rate at 1 bar is the rate once there times the chance that a molecule is there, in equilibrium with an ideal gas, and free energies have each gas at 1 bar. The film needn't last at these temperatures.", "search": "The cells have 120 such bonds. The potential searched 24 at random, and 24 more whose tops or products were their cell's lowest in a quicker look at the rest. At the random ones it found a saddle at 15, products that didn't last at 3, no path at 3 and other bonds reacting too or instead at 3. Those counts aren't DFT's.", "summary_eV": {"the lowest top over the free gas": {"r²SCAN+rVV10": 1.52, "r²SCAN": 1.88, "rev-vdW-DF2": 1.46, "PBE0-D3(BJ)": 1.49}, "the barrier at the bond with the lowest top": {"r²SCAN+rVV10": 1.98, "r²SCAN": 2.04, "rev-vdW-DF2": 1.91, "PBE0-D3(BJ)": 1.98}, "the lowest energy of reaction": {"r²SCAN+rVV10": -2.01, "r²SCAN": -1.79, "rev-vdW-DF2": -1.83, "PBE0-D3(BJ)": -2.04}, "a typical top over the free gas": {"r²SCAN+rVV10": 2.69, "r²SCAN": 3.04, "rev-vdW-DF2": 2.66, "PBE0-D3(BJ)": 2.66, "note": "It's over 3 bonds. The potential found a path of this reaction's own at only 15 of 24 random bonds."}, "a typical barrier": {"r²SCAN+rVV10": 3.13, "r²SCAN": 3.19, "rev-vdW-DF2": 3.08, "PBE0-D3(BJ)": 3.14, "note": "It's over 3 bonds. The potential found a path of this reaction's own at only 15 of 24 random bonds."}, "a typical energy of reaction": {"r²SCAN": 1.44, "rev-vdW-DF2": 1.14, "PBE0-D3(BJ)": 1.03, "note": "It's over 3 bonds. The potential found a path of this reaction's own at only 15 of 24 random bonds."}}, "methods_agree_on": {"the sign of the lowest energy of reaction": true, "the sign of a typical energy of reaction": true, "the order of the bonds' tops": false, "the order of their energies of reaction": true}, "bonds": [{"cell": 1, "atoms_M_and_X": [24, 43], "chosen_for": "a low top", "outcome": "The path has one saddle.", "over_the_free_gas_and_the_bare_film_eV": {"before the top": {"r²SCAN+rVV10": -0.51, "r²SCAN": -0.19, "rev-vdW-DF2": -0.49, "PBE0-D3(BJ)": -0.54}, "top": {"r²SCAN+rVV10": 1.7, "r²SCAN": 2.03, "rev-vdW-DF2": 1.79, "PBE0-D3(BJ)": 1.6}, "products": {"r²SCAN+rVV10": -0.3, "r²SCAN": 0.01, "rev-vdW-DF2": -0.04, "PBE0-D3(BJ)": -0.43}}, "barrier_eV": {"r²SCAN+rVV10": 2.21, "r²SCAN": 2.22, "rev-vdW-DF2": 2.28, "PBE0-D3(BJ)": 2.14}, "r²SCAN+rVV10": {"zero-point_energies_to_add_eV": {"before the top": 0.04, "top": 0.07, "products": 0.18}, "top's_imaginary_wavenumber_with_the_rest_of_the_film_held_per_cm": 493, "bare_film": {"M's_neighbours_Å": "O 1.64, O 1.65, O 1.70, C 1.94", "X's_neighbours_Å": "Si 1.87, Si 1.89, Si 1.92, Si 1.94", "angles_at_X_from_M_degrees": [106, 110, 114], "distances_Å": {"M–X": 1.94}, "Bader_charges": {"M": 3.09, "X": -2.74}, "gap_at_Γ_eV": {"r²SCAN+rVV10": 5.45, "PBE0-D3(BJ)": 7.16}}, "before the top": {"distances_Å": {"M–X": 1.94, "M–Y": 3.84, "Y–H": 1.34, "X–H": 4.6}, "Bader_charges": {"M": 3.09, "X": -2.73, "Y": 0.07, "H": 0.0}, "Y's_neighbours_Å": "H 1.34, H 1.34", "gap_at_Γ_eV": {"r²SCAN+rVV10": 4.25, "PBE0-D3(BJ)": 5.88}}, "top": {"distances_Å": {"M–X": 3.14, "M–Y": 2.23, "Y–H": 1.4, "X–H": 2.01}, "Bader_charges": {"M": 3.12, "X": -2.7, "Y": -0.24, "H": 0.16}, "gap_at_Γ_eV": {"r²SCAN+rVV10": 3.87, "PBE0-D3(BJ)": 5.46}}, "products": {"distances_Å": {"M–X": 3.31, "M–Y": 2.1, "Y–H": 2.86, "X–H": 1.09}, "Bader_charges": {"M": 3.1, "X": -2.17, "Y": -0.68, "H": 0.06}, "Y's_neighbours_Å": "H 1.34, Si 2.10", "gap_at_Γ_eV": {"r²SCAN+rVV10": 5.0, "PBE0-D3(BJ)": 6.66}}, "atoms_about_M_at_the_top_Å": "Si(M) 0.00 0.00 0.00; O 1.37 -0.84 -0.03; O -0.30 0.59 1.48; O -1.51 -0.39 -0.54; S(Y) 0.29 1.13 -1.90; H(H) 0.72 2.10 -0.98; H -0.98 1.54 -2.08; Si -2.82 -0.14 0.42; C(X) 1.93 2.40 0.60; O 3.11 0.71 -1.19; O -0.58 3.12 1.91; Si 2.97 2.34 -0.85; Si 0.77 3.63 1.13; Si 2.81 1.89 2.10; O 0.14 4.28 -0.22; O 2.46 3.07 -2.23; O 2.01 2.46 3.39; O 4.48 2.92 -0.53; O 1.32 4.72 2.24; O 4.29 2.63 2.11", "rates": {"25 °C": {"log10_prefactor_per_s": 10.7, "log10_rate_once_there_per_s": -26.7, "log10_rate_at_1_bar_per_s": -26.8, "its_range_over_the_methods": [-31.0, -25.5], "free_energy_of_reaction_eV": 0.37}, "400 °C": {"log10_prefactor_per_s": 10.5, "log10_rate_once_there_per_s": -6.0, "log10_rate_at_1_bar_per_s": -8.8, "its_range_over_the_methods": [-11.3, -8.1], "free_energy_of_reaction_eV": 1.02}, "900 °C": {"log10_prefactor_per_s": 10.5, "log10_rate_once_there_per_s": 1.0, "log10_rate_at_1_bar_per_s": -3.0, "its_range_over_the_methods": [-4.4, -2.6], "free_energy_of_reaction_eV": 1.85}}}}, {"cell": 1, "atoms_M_and_X": [26, 45], "chosen_for": "being typical", "outcome": "The path has one saddle. With the rest of the film held, the reacting atoms have no unstable vibration at the top, so their softest stands in for it, and any rate is rougher. The products' lowest form is 0.31 eV under the path's own end.", "over_the_free_gas_and_the_bare_film_eV": {"before the top": {"r²SCAN+rVV10": -0.44, "r²SCAN": -0.11, "rev-vdW-DF2": -0.41, "PBE0-D3(BJ)": -0.48}, "top": {"r²SCAN+rVV10": 2.95, "r²SCAN": 3.32, "rev-vdW-DF2": 2.96, "PBE0-D3(BJ)": 2.81}, "products": {"r²SCAN+rVV10": 0.58, "r²SCAN": 0.94, "rev-vdW-DF2": 0.72, "PBE0-D3(BJ)": 0.45}}, "barrier_eV": {"r²SCAN+rVV10": 3.39, "r²SCAN": 3.43, "rev-vdW-DF2": 3.37, "PBE0-D3(BJ)": 3.29}, "r²SCAN+rVV10": {"zero-point_energies_to_add_eV": {"before the top": 0.05, "top": 0.15, "products": 0.2}, "bare_film": {"M's_neighbours_Å": "O 1.63, O 1.67, C 1.92, C 1.93", "X's_neighbours_Å": "Si 1.90, Si 1.90, Si 1.91, Si 1.93", "angles_at_X_from_M_degrees": [108, 111, 127], "distances_Å": {"M–X": 1.93}, "Bader_charges": {"M": 3.0, "X": -2.74}, "gap_at_Γ_eV": {"r²SCAN+rVV10": 5.45, "PBE0-D3(BJ)": 7.16}}, "before the top": {"distances_Å": {"M–X": 1.93, "M–Y": 6.14, "Y–H": 1.34, "X–H": 6.97}, "Bader_charges": {"M": 3.0, "X": -2.74, "Y": 0.07, "H": -0.02}, "Y's_neighbours_Å": "H 1.34, H 1.34", "gap_at_Γ_eV": {"r²SCAN+rVV10": 4.34, "PBE0-D3(BJ)": 5.99}}, "top": {"distances_Å": {"M–X": 2.66, "M–Y": 2.31, "Y–H": 1.33, "X–H": 2.29}, "Bader_charges": {"M": 2.85, "X": -2.62, "Y": 0.05, "H": -0.06}, "gap_at_Γ_eV": {"r²SCAN+rVV10": 3.95, "PBE0-D3(BJ)": 5.5}}, "products": {"distances_Å": {"M–X": 3.29, "M–Y": 2.16, "Y–H": 2.25, "X–H": 1.09}, "Bader_charges": {"M": 2.99, "X": -2.12, "Y": -0.61, "H": 0.05}, "Y's_neighbours_Å": "H 1.34, Si 2.16", "gap_at_Γ_eV": {"r²SCAN+rVV10": 4.57, "PBE0-D3(BJ)": 6.26}}, "rates": {"25 °C": {"log10_prefactor_per_s": 9.1, "log10_rate_once_there_per_s": -48.2, "log10_rate_at_1_bar_per_s": -48.5, "its_range_over_the_methods": [-54.6, -46.5], "free_energy_of_reaction_eV": 1.29}, "400 °C": {"log10_prefactor_per_s": 9.6, "log10_rate_once_there_per_s": -15.9, "log10_rate_at_1_bar_per_s": -19.3, "its_range_over_the_methods": [-22.1, -18.2], "free_energy_of_reaction_eV": 1.98}, "900 °C": {"log10_prefactor_per_s": 9.6, "log10_rate_once_there_per_s": -5.0, "log10_rate_at_1_bar_per_s": -9.3, "its_range_over_the_methods": [-10.9, -8.7], "free_energy_of_reaction_eV": 2.87}}}}, {"cell": 1, "atoms_M_and_X": [30, 50], "chosen_for": "being typical", "no_result": "r²SCAN+rVV10 gave no result here. The search hadn't ended after 240 DFT calculations."}, {"cell": 2, "atoms_M_and_X": [7, 44], "chosen_for": "being typical", "outcome": "The path has one saddle. The barrier counts from another minimum of the molecule's, which lies 0.05 eV under the path's start.", "over_the_free_gas_and_the_bare_film_eV": {"before the top": {"r²SCAN+rVV10": -0.46, "r²SCAN": -0.17, "rev-vdW-DF2": -0.45, "PBE0-D3(BJ)": -0.5}, "top": {"r²SCAN+rVV10": 1.84, "r²SCAN": 2.18, "rev-vdW-DF2": 1.78, "PBE0-D3(BJ)": 1.9}, "products": {"r²SCAN+rVV10": 1.24, "r²SCAN": 1.57, "rev-vdW-DF2": 1.16, "PBE0-D3(BJ)": 1.2}}, "barrier_eV": {"r²SCAN+rVV10": 2.3, "r²SCAN": 2.34, "rev-vdW-DF2": 2.23, "PBE0-D3(BJ)": 2.4}, "r²SCAN+rVV10": {"zero-point_energies_to_add_eV": {"before the top": 0.05, "top": 0.0, "products": 0.17}, "top's_imaginary_wavenumber_with_the_rest_of_the_film_held_per_cm": 525, "bare_film": {"M's_neighbours_Å": "O 1.63, O 1.63, C 1.88, C 1.97", "X's_neighbours_Å": "Si 1.87, Si 1.88, Si 1.88, Si 1.96", "angles_at_X_from_M_degrees": [87, 109, 139], "distances_Å": {"M–X": 1.88}, "Bader_charges": {"M": 3.02, "X": -2.75}, "gap_at_Γ_eV": {"r²SCAN+rVV10": 5.29, "PBE0-D3(BJ)": 6.84}}, "before the top": {"distances_Å": {"M–X": 1.88, "M–Y": 4.4, "Y–H": 1.34, "X–H": 5.19}, "Bader_charges": {"M": 3.02, "X": -2.75, "Y": 0.07, "H": -0.04}, "Y's_neighbours_Å": "H 1.34, H 1.35", "gap_at_Γ_eV": {"r²SCAN+rVV10": 4.31, "PBE0-D3(BJ)": 5.82}}, "top": {"distances_Å": {"M–X": 2.23, "M–Y": 2.51, "Y–H": 1.74, "X–H": 1.27}, "Bader_charges": {"M": 2.9, "X": -2.47, "Y": -0.43, "H": 0.22}, "gap_at_Γ_eV": {"r²SCAN+rVV10": 3.72, "PBE0-D3(BJ)": 5.2}}, "products": {"distances_Å": {"M–X": 2.89, "M–Y": 2.23, "Y–H": 2.1, "X–H": 1.09}, "Bader_charges": {"M": 2.89, "X": -2.23, "Y": -0.57, "H": 0.08}, "Y's_neighbours_Å": "H 1.34, Si 2.23", "gap_at_Γ_eV": {"r²SCAN+rVV10": 4.18, "PBE0-D3(BJ)": 5.82}}, "atoms_about_M_at_the_top_Å": "Si(M) 0.00 0.00 0.00; O 1.06 -1.12 -0.53; O -0.99 -0.30 1.27; H(H) 1.41 1.33 0.11; C -1.25 0.10 -1.63; C(X) 0.89 1.81 -0.95; S(Y) 1.68 0.74 1.72; Si -0.70 1.85 -1.89; H 0.92 1.76 2.14; Si 1.90 1.29 -2.53; O 3.42 -1.28 0.50; Si 1.76 3.41 -0.38; O -0.22 2.58 -3.28; O 1.51 3.89 1.18; O 3.33 3.07 -0.82; Si 0.85 3.81 -3.13", "rates": {"25 °C": {"log10_prefactor_per_s": 12.1, "log10_rate_once_there_per_s": -26.8, "log10_rate_at_1_bar_per_s": -27.0, "its_range_over_the_methods": [-32.1, -25.8], "free_energy_of_reaction_eV": 1.9}, "400 °C": {"log10_prefactor_per_s": 11.4, "log10_rate_once_there_per_s": -5.8, "log10_rate_at_1_bar_per_s": -9.1, "its_range_over_the_methods": [-11.6, -8.6], "free_energy_of_reaction_eV": 2.56}, "900 °C": {"log10_prefactor_per_s": 11.2, "log10_rate_once_there_per_s": 1.3, "log10_rate_at_1_bar_per_s": -3.0, "its_range_over_the_methods": [-4.4, -2.7], "free_energy_of_reaction_eV": 3.4}}}}, {"cell": 2, "atoms_M_and_X": [8, 47], "chosen_for": "being typical", "outcome": "The path has one saddle.", "over_the_free_gas_and_the_bare_film_eV": {"before the top": {"r²SCAN+rVV10": -0.42, "r²SCAN": -0.18, "rev-vdW-DF2": -0.41, "PBE0-D3(BJ)": -0.45}, "top": {"r²SCAN+rVV10": 3.28, "r²SCAN": 3.61, "rev-vdW-DF2": 3.23, "PBE0-D3(BJ)": 3.27}, "products": {"r²SCAN+rVV10": 1.5, "r²SCAN": 1.82, "rev-vdW-DF2": 1.54, "PBE0-D3(BJ)": 1.43}}, "barrier_eV": {"r²SCAN+rVV10": 3.69, "r²SCAN": 3.79, "rev-vdW-DF2": 3.65, "PBE0-D3(BJ)": 3.72}, "r²SCAN+rVV10": {"zero-point_energies_to_add_eV": {"before the top": 0.04, "top": 0.0, "products": 0.17}, "top's_imaginary_wavenumber_with_the_rest_of_the_film_held_per_cm": 1252, "bare_film": {"M's_neighbours_Å": "O 1.62, O 1.64, C 1.89, C 1.90", "X's_neighbours_Å": "Si 1.88, Si 1.89, Si 1.90, Si 1.93", "angles_at_X_from_M_degrees": [82, 112, 120], "distances_Å": {"M–X": 1.89}, "Bader_charges": {"M": 3.03, "X": -2.74}, "gap_at_Γ_eV": {"r²SCAN+rVV10": 5.29, "PBE0-D3(BJ)": 6.84}}, "before the top": {"distances_Å": {"M–X": 1.89, "M–Y": 5.67, "Y–H": 1.34, "X–H": 6.04}, "Bader_charges": {"M": 3.03, "X": -2.74, "Y": 0.08, "H": -0.02}, "Y's_neighbours_Å": "H 1.34, H 1.34", "gap_at_Γ_eV": {"r²SCAN+rVV10": 4.3, "PBE0-D3(BJ)": 5.82}}, "top": {"distances_Å": {"M–X": 2.37, "M–Y": 2.37, "Y–H": 1.67, "X–H": 1.54}, "Bader_charges": {"M": 2.95, "X": -2.4, "Y": -0.35, "H": 0.11}, "gap_at_Γ_eV": {"r²SCAN+rVV10": 3.79, "PBE0-D3(BJ)": 5.34}}, "products": {"distances_Å": {"M–X": 2.97, "M–Y": 2.16, "Y–H": 2.72, "X–H": 1.1}, "Bader_charges": {"M": 2.91, "X": -2.08, "Y": -0.59, "H": 0.0}, "Y's_neighbours_Å": "H 1.34, Si 2.16", "gap_at_Γ_eV": {"r²SCAN+rVV10": 4.14, "PBE0-D3(BJ)": 5.76}}, "rates": {"25 °C": {"log10_prefactor_per_s": 11.4, "log10_rate_once_there_per_s": -51.0, "log10_rate_at_1_bar_per_s": -51.2, "its_range_over_the_methods": [-56.5, -50.5], "free_energy_of_reaction_eV": 2.16}, "400 °C": {"log10_prefactor_per_s": 10.7, "log10_rate_once_there_per_s": -16.9, "log10_rate_at_1_bar_per_s": -20.0, "its_range_over_the_methods": [-22.5, -19.7], "free_energy_of_reaction_eV": 2.82}, "900 °C": {"log10_prefactor_per_s": 10.6, "log10_rate_once_there_per_s": -5.3, "log10_rate_at_1_bar_per_s": -9.2, "its_range_over_the_methods": [-10.7, -9.1], "free_energy_of_reaction_eV": 3.66}}}}, {"cell": 2, "atoms_M_and_X": [30, 50], "chosen_for": "low products", "outcome": "The path has 2 saddles. The products' lowest form is 0.14 eV under the path's own end.", "over_the_free_gas_and_the_bare_film_eV": {"before the top": {"r²SCAN+rVV10": -0.45, "r²SCAN": -0.15, "rev-vdW-DF2": -0.44, "PBE0-D3(BJ)": -0.48}, "top": {"r²SCAN+rVV10": 1.81, "r²SCAN": 2.13, "rev-vdW-DF2": 1.73, "PBE0-D3(BJ)": 1.74}, "products": {"r²SCAN+rVV10": -2.01, "r²SCAN": -1.79, "rev-vdW-DF2": -1.83, "PBE0-D3(BJ)": -2.04}}, "barrier_eV": {"r²SCAN+rVV10": 2.26, "r²SCAN": 2.28, "rev-vdW-DF2": 2.17, "PBE0-D3(BJ)": 2.22}, "r²SCAN+rVV10": {"zero-point_energies_to_add_eV": {"before the top": 0.05, "top": 0.03, "products": 0.16}, "top's_imaginary_wavenumber_with_the_rest_of_the_film_held_per_cm": 249, "each_step's_start,_saddle_and_end_over_the_path's_start,_at_the_search's_settings,_eV": [[0.0, 2.27, 0.01], [0.01, 0.65, -1.43]], "bare_film": {"M's_neighbours_Å": "O 1.61, O 1.63, O 1.64, C 1.97", "X's_neighbours_Å": "Si 1.88, Si 1.89, Si 1.95, Si 1.97", "angles_at_X_from_M_degrees": [100, 110, 111], "distances_Å": {"M–X": 1.97}, "Bader_charges": {"M": 3.12, "X": -2.72}, "gap_at_Γ_eV": {"r²SCAN+rVV10": 5.29, "PBE0-D3(BJ)": 6.84}}, "before the top": {"distances_Å": {"M–X": 1.97, "M–Y": 5.37, "Y–H": 1.34, "X–H": 5.32}, "Bader_charges": {"M": 3.12, "X": -2.72, "Y": 0.05, "H": -0.01}, "Y's_neighbours_Å": "H 1.34, H 1.34", "gap_at_Γ_eV": {"r²SCAN+rVV10": 4.33, "PBE0-D3(BJ)": 5.84}}, "top": {"distances_Å": {"M–X": 2.29, "M–Y": 2.33, "Y–H": 1.8, "X–H": 3.18}, "Bader_charges": {"M": 3.02, "X": -2.64, "Y": -0.52, "H": 0.53}, "gap_at_Γ_eV": {"r²SCAN+rVV10": 4.93, "PBE0-D3(BJ)": 6.48}}, "products": {"distances_Å": {"M–X": 4.51, "M–Y": 2.1, "Y–H": 5.25, "X–H": 1.1}, "Bader_charges": {"M": 3.13, "X": -2.16, "Y": -0.66, "H": 0.06}, "Y's_neighbours_Å": "H 1.35, Si 2.10", "gap_at_Γ_eV": {"r²SCAN+rVV10": 4.86, "PBE0-D3(BJ)": 6.42}}, "rates": {"25 °C": {"log10_prefactor_per_s": 11.4, "log10_rate_once_there_per_s": -26.7, "log10_rate_at_1_bar_per_s": -27.1, "its_range_over_the_methods": [-32.2, -25.7], "free_energy_of_reaction_eV": -1.38}, "400 °C": {"log10_prefactor_per_s": 10.9, "log10_rate_once_there_per_s": -6.0, "log10_rate_at_1_bar_per_s": -9.6, "its_range_over_the_methods": [-11.9, -9.0], "free_energy_of_reaction_eV": -0.77}, "900 °C": {"log10_prefactor_per_s": 10.8, "log10_rate_once_there_per_s": 1.1, "log10_rate_at_1_bar_per_s": -3.5, "its_range_over_the_methods": [-4.8, -3.1], "free_energy_of_reaction_eV": 0.01}}}}, {"cell": 3, "atoms_M_and_X": [36, 44], "chosen_for": "a low top", "outcome": "The path has one saddle. The barrier counts from another minimum of the molecule's, which lies 0.03 eV under the path's start. The products' lowest form is 0.09 eV under the path's own end.", "over_the_free_gas_and_the_bare_film_eV": {"before the top": {"r²SCAN+rVV10": -0.46, "r²SCAN": -0.16, "rev-vdW-DF2": -0.45, "PBE0-D3(BJ)": -0.49}, "top": {"r²SCAN+rVV10": 1.52, "r²SCAN": 1.88, "rev-vdW-DF2": 1.46, "PBE0-D3(BJ)": 1.49}, "products": {"r²SCAN+rVV10": 0.12, "r²SCAN": 0.47, "rev-vdW-DF2": 0.2, "PBE0-D3(BJ)": 0.08}}, "barrier_eV": {"r²SCAN+rVV10": 1.98, "r²SCAN": 2.04, "rev-vdW-DF2": 1.91, "PBE0-D3(BJ)": 1.98}, "r²SCAN+rVV10": {"zero-point_energies_to_add_eV": {"before the top": 0.04, "top": 0.06, "products": 0.17}, "top's_imaginary_wavenumber_with_the_rest_of_the_film_held_per_cm": 227, "bare_film": {"M's_neighbours_Å": "O 1.62, O 1.69, C 1.89, C 2.05", "X's_neighbours_Å": "Si 1.85, Si 1.91, Si 1.92, Si 2.05", "angles_at_X_from_M_degrees": [100, 101, 113], "distances_Å": {"M–X": 2.05}, "Bader_charges": {"M": 2.95, "X": -2.66}, "gap_at_Γ_eV": {"r²SCAN+rVV10": 5.06, "PBE0-D3(BJ)": 6.71}}, "before the top": {"distances_Å": {"M–X": 2.05, "M–Y": 4.38, "Y–H": 1.34, "X–H": 5.59}, "Bader_charges": {"M": 2.95, "X": -2.66, "Y": 0.07, "H": -0.01}, "Y's_neighbours_Å": "H 1.34, H 1.34", "gap_at_Γ_eV": {"r²SCAN+rVV10": 3.94, "PBE0-D3(BJ)": 5.54}}, "top": {"distances_Å": {"M–X": 3.13, "M–Y": 2.33, "Y–H": 1.45, "X–H": 1.86}, "Bader_charges": {"M": 2.89, "X": -2.59, "Y": -0.26, "H": 0.14}, "gap_at_Γ_eV": {"r²SCAN+rVV10": 3.29, "PBE0-D3(BJ)": 4.73}}, "products": {"distances_Å": {"M–X": 3.3, "M–Y": 2.17, "Y–H": 2.62, "X–H": 1.11}, "Bader_charges": {"M": 2.88, "X": -2.12, "Y": -0.57, "H": 0.02}, "Y's_neighbours_Å": "H 1.34, Si 2.17", "gap_at_Γ_eV": {"r²SCAN+rVV10": 4.2, "PBE0-D3(BJ)": 5.8}}, "atoms_about_M_at_the_top_Å": "Si(M) 0.00 0.00 0.00; O 1.19 -1.06 0.23; O -0.38 0.21 1.60; C -0.51 1.80 -0.38; H(H) -1.27 -0.48 -1.77; S(Y) 0.07 -0.32 -2.31; Si -1.08 1.69 1.42; O -1.33 -2.34 -0.16; Si 1.13 2.63 -0.47; H 0.30 -1.64 -2.38; O 1.79 2.16 0.96; C(X) -2.95 -0.34 -0.99; Si -2.96 -2.01 -0.34; Si -3.58 0.93 0.20; O -2.08 1.52 -2.87; Si -3.03 0.15 -2.74; O -3.66 -1.95 1.19; O -2.44 -1.05 -3.76; O -5.10 0.71 0.78", "rates": {"25 °C": {"log10_prefactor_per_s": 10.6, "log10_rate_once_there_per_s": -22.9, "log10_rate_at_1_bar_per_s": -23.0, "its_range_over_the_methods": [-28.4, -21.8], "free_energy_of_reaction_eV": 0.78}, "400 °C": {"log10_prefactor_per_s": 10.3, "log10_rate_once_there_per_s": -4.5, "log10_rate_at_1_bar_per_s": -7.6, "its_range_over_the_methods": [-10.3, -7.1], "free_energy_of_reaction_eV": 1.44}, "900 °C": {"log10_prefactor_per_s": 10.2, "log10_rate_once_there_per_s": 1.7, "log10_rate_at_1_bar_per_s": -2.4, "its_range_over_the_methods": [-3.9, -2.1], "free_energy_of_reaction_eV": 2.28}}}}], "run_times": ["r²SCAN+rVV10 relaxation of the film alone, in VASP, 3 runs (116 atoms): 166 to 203 s each on 16 vCPUs (Intel Xeon).", "a search for the reaction's paths with the learned potential PET-MAD and D3(BJ), 3 runs (119 atoms): 6,393 to 11,934 s each on 8 vCPUs (AMD EPYC).", "r²SCAN+rVV10 search for the saddle and its two sides, in VASP, with the learned potential PET-MAD choosing the steps, 7 runs (119 atoms): 2,687 to 24,914 s each on 16 vCPUs (AMD EPYC, Intel Xeon).", "r²SCAN+rVV10 relaxation of the products, in VASP, with the learned potential PET-MAD choosing the steps, 7 runs (119 atoms): 157 to 479 s each on 16 vCPUs (AMD EPYC).", "single points in r²SCAN+rVV10, then rev-vdW-DF2, then r²SCAN, then PBE0-D3(BJ), in VASP, 22 runs (3 to 119 atoms): 213 to 2,167 s each on 16 vCPUs (AMD EPYC, Intel Xeon).", "r²SCAN+rVV10 vibrations of the reacting atoms, by finite differences, in VASP, 24 runs (116 to 119 atoms): 534 to 2,188 s each on 16 vCPUs (AMD EPYC, Intel Xeon).", "r²SCAN+rVV10 single points with no spin, opposed spins and as a triplet, in VASP, 12 runs (119 atoms): 479 to 2,473 s each on 16 vCPUs (AMD EPYC).", "r²SCAN+rVV10 relaxation of the film once the gas is taken out, in VASP, with the learned potential PET-MAD choosing the steps, 6 runs (116 atoms): 146 to 465 s each on 16 vCPUs (AMD EPYC, Intel Xeon).", "r²SCAN+rVV10 relaxation and vibrations of the free gas, in VASP (3 atoms): 383 s on 16 vCPUs (AMD EPYC)."]}